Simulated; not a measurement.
{"material": "amorphous AlN", "defect": "Ni in place of Al", "method": "These results are calculated by density functional theory, in the hybrid HSE06 unless a key names another functional. The film is modelled by 6 periodic cells, with no surface, which were chosen from 12 for a low energy and a wide gap. First the learned potential PET-MAD-S 1.6 quenched them from the melt at about 100 K/ps, with springs to keep hot anions from pairing. r²SCAN then aged each by keeping whichever of over 100 local disturbances lowered it, and r²SCAN+rVV10 relaxed it to zero stress. Plain r²SCAN then relaxed its atoms once more. Each site is a random Al atom of a cell. The film only relaxes about the defect, and isn't melted or annealed with it, so an impurity that was there during growth may be bonded otherwise. Our plane-wave PAW DFT code relaxed each charge at fixed volume and spin, first in r²SCAN (500 eV) from distorted starts and from the neighbouring charges' structures, and then in HSE06 (450 eV) from the best of those, at the k-point (¼, ¼, ¼), with Γ too for the band edges. Spin–orbit coupling and zero-point motion are left out. Charged cells have Kumagai and Oba's correction, and vertical levels that of Gake et al., both in our own code, with the film's dielectric constants from perturbation theory in r²SCAN, at Γ in one to three of its cells.", "known_error": "In our tests, mostly on vacancies, H and main-group guests in oxides and nitrides, a site's thermodynamic level in HSE06 moved by 0.05 eV in VASP at the same structures (root mean square), by 0.2 in a cell four times as large, and by 0.2 with 60% more starts, which moved a mean of six sites by 0.1. Most hardly moved, and a few by 1 eV or more. Those starts moved HSE06's vertical levels by 0.4 eV, and formation energies in both HSE06 and r²SCAN by 0.2, apart from two sites in Si₃N₄. Where we compared them, HSE06's gaps of such cells lay from about 1.5 eV under measured ones (SiO₂ and AlN) to about 1 over (Nb₂O₅), so whether a level near an edge is in a real film's gap isn't settled.", "check_against_measurements": "We found no measured level of an identified defect in an amorphous nitride. In HSE06, eleven vertical levels in amorphous oxides were 0.9 eV from measured absorption, photoemission and detrapping energies (root mean square), which misses our bar of 0.6, though an absorption also has the attraction that these leave out. The error in a change was 1.2 eV, against 2.1 for predicting none. HSE06's thermodynamic levels in two silicate glasses failed against redox potentials in melts: under 80% of pairs were in order, and changes were worse than predicting none. A melt compensates each charge and these cells don't, and the errors follow the defect's charge, by about 1 eV for each unit.", "definitions": "A level is the Fermi level at which two relaxed charges are equal in energy, whatever barrier lies between them. A vertical level keeps the atoms of its first charge, and has no attraction between electron and hole. Each method's edges are its own highest filled and lowest empty levels of the same cell with nothing added. They can be tail states, and they and the film's own traps can lie on the miscoordinated atoms that a fast quench leaves. U is the level at which a charge gains an electron less that at which it loses one. It is given only at sites where every carrier is on or beside the defect, and the spin on the Ni changes in both steps with no bond between anions made or broken, so its mean needn't be the difference of the mean levels. A carrier counts as spread if under about half of it lies in a sphere of 15 atoms' volume. So small a cell can't hold a shallow, hydrogen-like state. A state with no unpaired electron is spin-restricted. Each method has its own state of each charge, which is the lowest that it found, except that one with a spread carrier has to be 0.7 eV lower to count, and one with a carrier trapped elsewhere 0.5 eV. Charges that weren't tried can be lower, as the film itself can trap further carriers. A bond is any contact within 0.45 Å of the covalent radii's sum that no third atom bridges at over 80°. Formation energies have the Fermi level at the method's own valence edge, and exchange atoms with fcc Ni and fcc Al. They leave out what the glass itself gained, where undoing the defect shows a gain. If the Ni held all the change, its formal valence would be the charge plus 3. An atom's spin or share is that in its Voronoi cell.", "charges_tried": ["+1", "0", "−1", "−2"], "site": "2 of 6", "place_angstrom": [10.5, 6.81, 0.25], "bonds_of_the_Al_that_was_there_in_r2scan": "N at 1.81, N at 1.92, N at 1.98, N at 2.15 Å", "the_host_cells_atoms_by_number_of_bonds_in_r2scan": {"Al": {"4": 53, "5": 1}, "N": {"3": 3, "4": 47, "5": 4}}, "structure_before_relaxing_made_from_the_r2scan_host": {"lattice_angstrom": [[10.742, 0.172, 0.075], [0.171, 10.471, 0.019], [0.075, 0.019, 10.5]], "positions_angstrom": {"Al1": [9.69, 9.72, 7.01], "Al2": [7.96, 9.55, 8.85], "Al3": [1.44, 8.72, 1.85], "Al4": [10.16, 3.33, 4.6], "Al5": [1.28, 1.57, 2.38], "Al6": [2.78, 4.2, 3.59], "Al7": [6.83, 9.28, 5.99], "Al8": [10.4, 0.65, 5.07], "Al9": [3.72, 4.51, 6.25], "Al10": [6.94, 7.58, 0.32], "Al11": [4.84, 2.05, 5.24], "Al12": [8.0, 5.12, 9.97], "Al13": [9.15, 7.67, 5.15], "Al14": [3.3, 7.26, 6.69], "Al15": [6.4, 3.87, 7.47], "Al16": [8.23, 5.8, 2.76], "Al17": [6.17, 9.57, 2.76], "Al18": [10.28, 2.61, 10.4], "Al19": [5.05, 0.64, 0.09], "Al20": [1.23, 2.84, 7.43], "Al21": [0.98, 8.17, 5.29], "Al22": [10.29, 7.04, 7.98], "Al23": [7.89, 0.33, 0.85], "Al24": [9.66, 4.16, 7.92], "Al25": [7.35, 6.65, 7.87], "Al26": [6.03, 6.6, 5.17], "Al27": [0.75, 3.98, 2.06], "Al28": [9.0, 8.18, 1.91], "Al29": [2.38, 1.64, 5.2], "Al30": [8.74, 3.0, 1.98], "Al31": [2.7, 0.1, 10.37], "Al32": [10.61, 9.78, 9.91], "Al33": [7.98, 2.14, 9.49], "Al34": [5.94, 2.25, 2.35], "Al35": [1.61, 10.34, 7.5], "Al36": [5.25, 5.43, 2.08], "Al37": [3.67, 3.27, 0.72], "Al38": [5.08, 8.67, 8.66], "Al39": [6.81, 4.18, 4.36], "Al40": [0.39, 6.34, 3.15], "Al41": [6.09, 0.75, 7.74], "Al42": [3.8, 10.45, 2.84], "Al43": [4.26, 8.19, 0.99], "Al44": [1.86, 4.78, 9.13], "Al45": [0.87, 5.23, 5.67], "Al46": [8.82, 1.64, 6.78], "Al47": [7.56, 1.15, 4.05], "Al48": [3.49, 7.35, 3.75], "Al49": [4.03, 9.53, 5.79], "Al50": [2.53, 5.95, 1.22], "Al51": [3.65, 2.29, 8.17], "Al52": [4.74, 5.85, 9.6], "Al53": [2.29, 7.85, 9.4], "N54": [0.79, 4.61, 3.87], "N55": [3.53, 5.72, 2.81], "N56": [0.39, 3.41, 9.02], "N57": [9.34, 7.14, 3.39], "N58": [7.48, 7.48, 6.11], "N59": [5.32, 9.75, 7.14], "N60": [4.55, 7.74, 5.32], "N61": [1.57, 7.81, 3.53], "N62": [0.93, 6.51, 9.1], "N63": [2.83, 3.93, 7.79], "N64": [2.39, 3.09, 2.1], "N65": [3.68, 1.76, 9.99], "N66": [10.7, 3.88, 6.39], "N67": [8.13, 2.98, 7.82], "N68": [7.93, 10.48, 7.16], "N69": [1.64, 9.71, 9.27], "N70": [3.88, 7.24, 8.48], "N71": [10.51, 8.65, 0.97], "N72": [5.34, 3.69, 1.46], "N73": [2.52, 7.71, 0.72], "N74": [2.37, 1.4, 7.1], "N75": [3.26, 4.91, 10.36], "N76": [5.11, 0.66, 1.93], "N77": [10.51, 0.79, 7.04], "N78": [9.68, 8.77, 8.57], "N79": [5.3, 2.29, 7.2], "N80": [2.29, 8.91, 6.43], "N81": [6.5, 5.85, 3.45], "N82": [7.02, 9.94, 4.32], "N83": [5.84, 4.86, 5.97], "N84": [10.11, 9.33, 5.25], "N85": [6.37, 5.2, 8.84], "N86": [0.86, 1.57, 4.19], "N87": [4.47, 8.69, 2.73], "N88": [8.46, 3.47, 0.13], "N89": [6.22, 2.47, 4.19], "N90": [2.58, 5.88, 5.79], "N91": [8.96, 5.8, 8.41], "N92": [6.87, 8.1, 9.02], "N93": [9.37, 0.86, 10.11], "N94": [3.4, 3.2, 4.99], "N95": [10.62, 6.93, 6.13], "N96": [10.56, 2.64, 1.69], "N97": [3.75, 0.51, 4.64], "N98": [8.46, 6.46, 0.81], "N99": [8.97, 1.82, 4.99], "N100": [5.36, 6.72, 0.66], "N101": [0.66, 5.66, 1.41], "N102": [6.74, 0.72, 9.64], "N103": [7.73, 1.5, 2.19], "N104": [7.48, 9.09, 1.38], "N105": [2.2, 10.48, 1.74], "N106": [8.65, 4.13, 3.47], "N107": [4.48, 9.54, 10.19], "Ni108": [10.5, 6.81, 0.25]}}, "gap_in_hse06_ev": 3.49, "gap_in_r2scan_ev": 2.74, "levels": [{"charges": "+1/0", "above_valence_edge_in_hse06_ev": 1.15, "below_conduction_edge_in_hse06_ev": 2.33, "above_valence_edge_in_r2scan_ev": 0.42, "notes_on_hse06": ["Here a carrier lies mainly on the film's atoms beyond the defect's first neighbours at charge +1 and 0, in a trap that the film has anyway or that the defect made."]}, {"charges": "0/−1", "above_valence_edge_in_hse06_ev": 1.04, "below_conduction_edge_in_hse06_ev": 2.45, "above_valence_edge_in_r2scan_ev": 0.56, "notes_on_hse06": ["Here a carrier lies mainly on the film's atoms beyond the defect's first neighbours at charge 0, in a trap that the film has anyway or that the defect made."]}, {"charges": "−1/−2", "above_valence_edge_in_hse06_ev": 2.24, "below_conduction_edge_in_hse06_ev": 1.24, "above_valence_edge_in_r2scan_ev": 1.83}, {"charges": "+1/−1", "above_valence_edge_in_hse06_ev": 1.1, "below_conduction_edge_in_hse06_ev": 2.39, "above_valence_edge_in_r2scan_ev": 0.49, "notes_on_hse06": ["Here a carrier lies mainly on the film's atoms beyond the defect's first neighbours at charge +1, in a trap that the film has anyway or that the defect made."]}], "vertical_levels": [{"from_charge": "−1", "to_charge": "−2", "above_valence_edge_in_hse06_ev": 2.93, "below_conduction_edge_in_hse06_ev": 0.56}, {"from_charge": "−2", "to_charge": "−1", "above_valence_edge_in_hse06_ev": 1.5, "below_conduction_edge_in_hse06_ev": 1.99}], "states_in_hse06": [{"charge": "+1", "unpaired_electrons": 2, "carriers": "some trapped elsewhere in the film", "lowest_of_the_charges_tried_at_fermi_levels": "below 1.10 eV", "formation_energy_in_r2scan_ev": 2.98, "correction_included_in_hse06_ev": 0.37, "bonds_of_the_added_Ni": "N at 1.94, N at 2.04, N at 2.13, N at 2.33 Å", "new_bonds_between_anions": ["N63–N90 at 1.60 Å"], "atoms_with_most_spin": [{"atom": "Ni108", "spin": 1.66}], "trapped_pairs": [{"what": "two holes, in a new bond", "mainly_on": [{"atom": "N63", "from_the_added_atom_angstrom": 4.7, "bonds": "N at 1.60, Al at 1.88, Al at 1.89, Al at 2.08 Å"}, {"atom": "N90", "from_the_added_atom_angstrom": 5.0, "bonds": "N at 1.60, Al at 1.89, Al at 1.91, Al at 1.92 Å"}]}], "other_minima": [{"uncorrected_energy_over_this_in_hse06_ev": 0.02, "unpaired_electrons": 0}, {"uncorrected_energy_over_this_in_hse06_ev": 0.76, "unpaired_electrons": 2}, {"uncorrected_energy_over_this_in_hse06_ev": 0.81, "unpaired_electrons": 4}, {"uncorrected_energy_over_this_in_hse06_ev": 0.86, "unpaired_electrons": 4}], "unpaired_electrons_tried_in_either_method": [0, 2, 4], "starts": {"HSE06": 6, "r²SCAN": 23}, "largest_force_ev_per_angstrom": 0.039, "relaxed_positions_of_atoms_that_moved_over_0.15_angstrom": {"Al2": [7.92, 9.69, 8.97], "Al9": [4.14, 4.31, 6.14], "Al11": [4.86, 1.91, 5.11], "Al12": [7.85, 5.08, 10.04], "Al14": [3.26, 7.12, 6.82], "Al20": [0.7, 2.35, 7.38], "Al23": [8.61, 0.09, 1.22], "Al28": [9.08, 8.02, 1.79], "Al45": [0.85, 5.1, 5.77], "Al51": [3.56, 2.39, 8.08], "N60": [4.39, 7.51, 5.33], "N63": [3.05, 4.36, 7.67], "N71": [10.34, 9.28, 1.27], "N90": [2.61, 5.35, 6.5], "N98": [8.32, 6.39, 0.87], "N102": [6.61, 0.77, 9.45], "Ni108": [10.22, 6.13, -0.04]}}, {"charge": "0", "unpaired_electrons": 1, "carriers": "some trapped elsewhere in the film", "formation_energy_in_r2scan_ev": 3.39, "bonds_of_the_added_Ni": "N at 1.94, N at 2.02, N at 2.12, N at 2.17 Å", "atoms_with_most_spin": [{"atom": "N90", "spin": 0.52, "from_the_added_atom_angstrom": 5.2, "bonds": "Al at 1.83, Al at 1.85, Al at 1.86 Å"}, {"atom": "N63", "spin": 0.37, "from_the_added_atom_angstrom": 4.8, "bonds": "Al at 1.85, Al at 1.86, Al at 1.87 Å"}], "other_minima": [{"uncorrected_energy_over_this_in_hse06_ev": 0.07, "unpaired_electrons": 3}, {"uncorrected_energy_over_this_in_hse06_ev": 0.4, "unpaired_electrons": 1}, {"uncorrected_energy_over_this_in_hse06_ev": 2.07, "unpaired_electrons": 3}], "unpaired_electrons_tried_in_either_method": [1, 3], "starts": {"HSE06": 4, "r²SCAN": 24}, "largest_force_ev_per_angstrom": 0.013, "relaxed_positions_of_atoms_that_moved_over_0.15_angstrom": {"Al2": [7.95, 9.68, 8.97], "Al9": [3.95, 4.46, 6.19], "Al12": [7.87, 5.06, 10.05], "Al20": [0.74, 2.37, 7.37], "Al23": [8.61, 0.08, 1.22], "Al28": [9.09, 7.99, 1.76], "N62": [1.02, 6.41, 9.01], "N63": [3.27, 4.16, 7.88], "N71": [10.34, 9.28, 1.26], "N90": [2.57, 5.69, 6.06], "N91": [9.05, 5.87, 8.62], "N98": [8.33, 6.35, 0.88], "N102": [6.64, 0.74, 9.46], "N103": [7.85, 1.41, 2.21], "Ni108": [10.19, 6.19, -0.11]}}, {"charge": "−1", "unpaired_electrons": 2, "carriers": "on or beside the defect", "lowest_of_the_charges_tried_at_fermi_levels": "above 1.10 eV and below 2.24 eV", "formation_energy_in_r2scan_ev": 3.95, "correction_included_in_hse06_ev": 0.08, "bonds_of_the_added_Ni": "N at 1.94, N at 2.06, N at 2.16, N at 2.28 Å", "atoms_with_most_spin": [{"atom": "Ni108", "spin": 1.65}], "other_minima": [{"uncorrected_energy_over_this_in_hse06_ev": 0.01, "unpaired_electrons": 0}], "unpaired_electrons_tried_in_either_method": [0, 2], "starts": {"HSE06": 2, "r²SCAN": 18}, "largest_force_ev_per_angstrom": 0.022, "relaxed_positions_of_atoms_that_moved_over_0.15_angstrom": {"Al12": [7.86, 5.05, 10.02], "Al23": [8.62, 0.08, 1.23], "Al28": [9.08, 8.0, 1.76], "N62": [1.02, 6.47, 8.98], "N71": [10.34, 9.26, 1.25], "N98": [8.31, 6.37, 0.86], "N102": [6.65, 0.73, 9.47], "N103": [7.86, 1.41, 2.24], "Ni108": [10.23, 6.07, -0.09]}}, {"charge": "−2", "unpaired_electrons": 1, "carriers": "on or beside the defect", "lowest_of_the_charges_tried_at_fermi_levels": "above 2.24 eV", "formation_energy_in_r2scan_ev": 5.78, "correction_included_in_hse06_ev": 0.58, "bonds_of_the_added_Ni": "N at 1.96, N at 2.17, N at 2.17, Al at 2.57, Al at 2.62 Å", "atoms_with_most_spin": [{"atom": "Ni108", "spin": 0.92}], "other_minima": [{"uncorrected_energy_over_this_in_hse06_ev": 0.12, "unpaired_electrons": 1}], "unpaired_electrons_tried_in_either_method": [1, 3], "starts": {"HSE06": 2, "r²SCAN": 13}, "largest_force_ev_per_angstrom": 0.007, "relaxed_positions_of_atoms_that_moved_over_0.15_angstrom": {"Al23": [8.63, 0.08, 1.24], "Al28": [9.13, 7.95, 1.68], "N62": [1.07, 6.47, 8.92], "N71": [10.35, 9.3, 1.27], "N98": [8.23, 6.34, 0.89], "N102": [6.65, 0.73, 9.47], "N103": [7.86, 1.41, 2.24], "Ni108": [10.2, 6.26, -0.02]}}]}